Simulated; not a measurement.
{"formula": "CoBr2", "space_group": "P-3m1", "property": "the electronic and static permittivities, Born charges and optical vibrations at Γ", "method": {"name": "the dielectric response, starting from the crystal as relaxed in r²SCAN+D4", "program": "our DFT code", "run_in": "PBEsol+U", "as_run": ["Perturbation theory here doesn't take r²SCAN+D4 with spin, so the crystal was relaxed again in PBEsol+U, with a U of 3.32 eV on Co. Its cell is then 2.4% larger, and its gap on the k-mesh is 1.90 eV."], "in_general": "Perturbation theory gives the electronic permittivity and Born charges, without dispersion corrections. Where it can't take the ground state's functional, the crystal is relaxed in another. Harmonic vibrations give the ions' part. Against measurements, r²SCAN's electronic permittivity was typically 5% off (HSE06's 2%), at worst 31% high or 66% low, and the top frequency 3%. Across 120 crystals, r²SCAN's static permittivity was typically 4% off below 20, and 21% above. Our DFT code gives the electrons' response and force constants. A repeat uses VASP. Our own scripts take slopes where VASP gives only forces or Berry phases, impose symmetry and sum rules, find the modes, and apply Gonze and Lee's formulas.", "caveats": ["In our tests on other crystals, without a U, PBEsol's electronic permittivity was typically 10% above measurement, and more at narrow gaps."]}, "notes": ["Our DFT code calculated the response to a field and the vibrations at Γ by perturbation theory in PBEsol+U, for the relaxed crystal, in its magnetic order."], "values": {"electronic_permittivity": 4.5, "static_permittivity": 6.4, "refractive_index": 2.122, "birefringence": 0.346, "lowest_optical_vibration_at_Γ_in_cm⁻¹": 100, "highest_vibration_at_Γ_without_the_longitudinal_shift_in_cm⁻¹": 201, "highest_vibration_at_Γ_with_the_longitudinal_shift_in_cm⁻¹": 219}, "structure": {"cell": {"a": 3.729, "c": 6.138}, "sites": [["Co", "1a", 0, 0, 0], ["Br", "2d", "1/3", "2/3", 0.2322]], "relaxed_in": "r²SCAN+D4", "starting_structure": "a calculated one from the Materials Project"}, "notes_on_the_results": {"notes": ["Perturbation theory here doesn't take r²SCAN+D4 with spin, so the crystal was relaxed again in PBEsol+U, with a U of 3.32 eV on Co. Its cell is then 2.4% larger, and its gap on the k-mesh is 1.90 eV. In our tests on other crystals, without a U, PBEsol's electronic permittivity was typically 10% above measurement, and more at narrow gaps.", "Electronic permittivity ε∞, with the ions held: 4.98 in the plane of a and b and 3.55 along c, with a mean of 4.50. Well below the gap and above the vibrations, the mean gives a refractive index of 2.122, and the birefringence is 0.346, with the lower index for a field along c.", "Born charges in e, as means over directions: Co +1.90 (principal values +1.06, +2.32 and +2.32), Br −0.95 (principal values −1.16, −1.16 and −0.53).", "Static permittivity, with the ions free and the cell held: 7.54 in the plane of a and b and 3.97 along c, with a mean of 6.35. Of the 1.85 that the ions add to the mean, 1.71 comes from the vibration at 178 cm⁻¹ (kinetic energy 73% Co and 27% Br). The polar vibrations' mean frequency, weighted by what each adds and taken over inverse squares, is 180 cm⁻¹.", "Optical vibrations at Γ, without the longitudinal shift, in cm⁻¹: 100 (×2), 154, 178* (×2), 201*. Those marked * are infrared-active. The lowest one's kinetic energy is 100% Br, and the highest one's 73% Co and 27% Br. With the field that a long polar wave brings, the highest frequency in any direction is 219 cm⁻¹."]}, "run_times": {"this_calculation": ["Our DFT code, PBEsol+U single point, 4 runs (6 atoms, spin-polarised): from 7 s (72 k-points) to 18 s (36 k-points, light settings) on 4 vCPUs (Intel Xeon), summing to 42 s.", "Our DFT code, PBEsol+U search for the lowest filling of the orbitals, 2 runs (6 atoms, 36 k-points, spin-polarised, light settings): 4 to 8 s each on 4 vCPUs (Intel Xeon).", "Our DFT code, PBEsol+U relaxation, 2 runs (6 atoms, spin-polarised): 56 s (300 k-points, 4 steps) and 81 s (72 k-points, 10 steps) on 4 vCPUs (Intel Xeon).", "Our DFT code, PBEsol+U single point with band energies, 2 runs (6 atoms, 300 k-points, spin-polarised): 12 s (bands at 62 k-points) and 22 s (bands at 17 k-points) on 4 vCPUs (Intel Xeon).", "Our DFT code, PBEsol+U DFPT Γ-point phonons, permittivity and Born charges with their ground state (6 atoms, 144 k-points, 192-point k-mesh for the field's response in a reduced basis, spin-polarised): 5.8 min on 16 vCPUs (Intel Xeon).", "Together these used 1.8 vCPU-hours."]}}